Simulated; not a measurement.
{"formula": "Na4TlIn3O8", "space_group": "R-3m", "property": "band gap", "method": {"name": "HSE06, without phonons or spin–orbit coupling, but for the values that name the coupling", "program": "dft", "known_error": "In our tests on 31 oxides and halides of Zn, Cd, Ga, In, Ge, Sn or Sb, HSE06's gap was nearly always narrower than the measured one, by 0.55 eV on average."}, "notes": ["Whether the gap is direct is left open, since the calculated cell is nearly 4 copies of a smaller one, whose bands it folds together.", "The change that spin–orbit coupling makes to the gap is from HSE06 made self-consistent with it."], "values": {"band_gap_eV": 2.83, "gap_type": null, "least_direct_gap_eV": null, "band_gap_with_spin_orbit_eV": 2.8}, "structure": {"cell": {"a": 6.545, "c": 16.347}, "sites": [["Na", "3a", 0, 0, 0], ["Na", "9e", 0.5, 0, 0], ["Tl", "3b", 0, 0, 0.5], ["In", "9d", 0.5, 0, 0.5], ["O", "6c", 0, 0, 0.238], ["O", "18h", 0.1614, 0.8386, 0.094]], "relaxed_in": "r²SCAN", "starting_structure": "a calculated one from the Alexandria database"}, "ground_state": {"method": "r²SCAN", "program": "dft", "energy_above_hull_meV_per_atom": 5, "band_gap_eV": 1.96, "band_gap_with_spin_orbit_eV": 1.93, "magnetic_order": "none"}, "run_times": {"this_property": ["HSE06 single point, 2 runs (16 atoms): 5 s (16 k-points) and 14 s (4×4×4 k-mesh) on 16 vCPUs.", "HSE06+SOC single point (16 atoms, 16 k-points): 30 s on 16 vCPUs (AMD EPYC).", "Together these used 13 vCPU-minutes."]}}